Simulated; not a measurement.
{"formula": "Cu2FeInS4", "space_group": "I-42m", "property": "lattice thermal conductivity", "of": {"temperature_K": 600}, "method": {"name": "the phonons' Boltzmann equation with three-phonon, four-phonon and isotope scattering but none by spins, and wave-like tunnelling between branches, on forces from r²SCAN", "program": "The DFT code, phono3py 4.13 and FourPhonon 1.3, with our own scripts for the force constants", "known_error": "In our tests near 300 K, some in PBEsol, crystals that were too anharmonic for this method or had imaginary modes came out at 0.3 to 4 times the measured value."}, "notes": ["The crystal is taken as perfectly ordered, and any mixing of its elements on one kind of site, as in a solid solution, would usually lower the conductivity, and greatly if their masses differ widely.", "Wavevectors q are in the reciprocal axes of the conventional cell.", "The remaining notes are on the crystal's structure and ground state.", "r²SCAN can choose the wrong magnetic order, or give one to a crystal that really has none."], "caution": "Some of these results are doubtful; see the notes after them.", "values": {"conductivity_W_per_m_K": null}, "structure": {"cell": {"a": 5.418, "c": 10.717}, "sites": [["Cu", "4d", 0, 0.5, 0.25], ["Fe", "2a", 0, 0, 0], ["In", "2b", 0, 0, 0.5], ["S", "8i", 0.234, 0.234, 0.1324]], "relaxed_in": "r²SCAN", "starting_structure": "a calculated one from the Alexandria database"}, "ground_state": {"method": "r²SCAN", "program": "dft", "energy_above_hull_meV_per_atom": 21, "magnetic_order": "antiferromagnetic"}, "notes_on_the_results": {"notes": ["The conductivity isn't settled, since in displacements as large as thermal motion's at 600 K the cubic forces are 31.5% of the harmonic ones, and we trust force constants of the lattice at rest only up to 30%. Its phonons' widths are on average 5.0% of their frequencies. The fitted force constants give no imaginary phonon.", "The solution itself came to 4.29 W/(m K), as a mean over directions. That and the figures below may be far off, and count as no values. In our tests, crystals that were too anharmonic mostly came out at 0.4 to 0.9 times their measured conductivities, but CuI at 4 times. The force constants were fitted to the forces in 68 randomly displaced supercells, with Born charges found by perturbation theory with PBEsol+U, on the crystal as relaxed in that, with a U of 3.5 eV on Fe.", "By direction, the solution came to 4.36 W/(m K) in the plane of a and b, and 4.15 along c.", "The forces are those of the antiferromagnetic state that was calculated, at 0 K. Its spins then have less symmetry than the crystal, so the fit averages the force constants over their domains, and misses the harmonic forces by 1.1%. Heat that the spins carry is left out, and so is their scattering of phonons. That scattering would lower the lattice's part, above all where the spins are disordered. In our test at 300 K, MnF₂, MnO and MnTe, and NiO and Fe₂O₃ with a U, came out at 0.7 to 1.4 times their measured conductivities, but Cr₂O₃ at 3.4 times.", "The heat capacity is 2.06 MJ/(m³ K). In displacements as large as classical thermal motion's, the cubic forces are 32% of the harmonic ones. The strongest bonds set that figure, which says little of a loosely held atom. Over all the modes, most of which carry little heat, the phonons' widths are on average 5.0% of their frequencies, and would be 3.2% without four-phonon scattering. Four-phonon collisions make 31% of the scattering of those that carry the heat.", "Half of the heat is carried by phonons below 38 cm⁻¹, and nine tenths below 66, in a spectrum that reaches 358 and whose widest gap runs from 177 to 251. Half is carried by free paths of over 85 nm, in modes that hold 0.43% of the heat capacity. Half is carried by phonons that are faster than 2.4 km/s, and half by those that live longer than 34 ps. These medians follow whichever modes still carry the heat, so more scattering can raise them.", "By frequency, 18% of the heat is carried below 20 cm⁻¹, and from there, in steps of 10 cm⁻¹, the shares are 22, 12, 21, 13, 6, 2 and 1%, with 5% above 90. By branch, counted from the lowest at each wavevector, the first 6 carry 36, 35, 22, 1, 1 and 1%, and the other 18 together 5%.", "These are the 8 modes with the largest shares of the heat on this mesh of 1,210 wavevectors, each with its number of equivalent wavevectors, its frequency, speed and lifetime, and their joint share: branch 3 at q = (1/11, 0, 0), ×4, 26 cm⁻¹, 4.7 km/s, 63 ps, 5.0%; branch 3 at q = (1/11, 0, 1/5), ×8, 42 cm⁻¹, 4.7 km/s, 34 ps, 5.0%; branch 1 at q = (1/11, 0, 0), ×4, 15 cm⁻¹, 2.7 km/s, 170 ps, 4.6%; branch 2 at q = (1/11, 0, 0), ×4, 17 cm⁻¹, 2.8 km/s, 150 ps, 4.5%; branch 1 at q = (1/11, 0, 1/5), ×8, 16 cm⁻¹, 1.9 km/s, 140 ps, 3.4%; branch 3 at q = (1/11, 1/11, 0), ×4, 41 cm⁻¹, 4.9 km/s, 39 ps, 3.0%; branch 2 at q = (1/11, 0, 1/5), ×8, 24 cm⁻¹, 2.8 km/s, 55 ps, 2.9%; branch 3 at q = (1/11, 1/11, 1/5), ×8, 52 cm⁻¹, 4.8 km/s, 20 ps, 2.6%. The modes nearest Γ also stand for the longer waves that the mesh misses, so their shares, and those of the lowest frequencies, depend on the mesh. The four-phonon rates are sampled at random, so the lifetime and share of a mode that is scattered mostly that way can be far off.", "It would be 47% higher without four-phonon scattering, the same with one isotope of each element, and the same by relaxation times. Tunnelling between modes gives 4% of it, or 0.16 W/(m K), which is left out of the shares of the heat above. Our own correction for the longest sound waves, which phono3py's mesh samples poorly, gives 16% of the conductivity. In grains of 100 nm, whose walls scatter every phonon, it is 2.30 W/(m K), or 54% as much. That includes 0.16 W/(m K) of tunnelling, which was calculated again with the walls' scattering added to the modes' widths. Of the heat in those grains, tunnelling aside, half is carried below 46 cm⁻¹ and nine tenths below 84, and the lowest three branches carry 85%. With tunnelling, the conductivity within such a grain is 2.37 W/(m K) along a, 2.37 along b and 2.15 along c. Tunnelling isn't calculated again for the mean values without four-phonon scattering and with one isotope of each element, but is held at 0.16 W/(m K).", "By the fitted force constants, the lowest optical mode at Γ is 77 cm⁻¹, moving the atoms mostly perpendicular to c, with 43% of its kinetic energy on Cu, 37% on In and 16% on S; and the lowest mode of the waves that double the cell, at q = (1/2, 1/2, 0), is 55 cm⁻¹, with 53% of its kinetic energy on In, 27% on Cu and 19% on S. A mode can be low because its atoms are heavy, so these shares needn't show which atom is held most loosely.", "At 600 K its phonons are strongly damped. Heat then also shifts their frequencies, which is left out, and can change the value by a third or more.", "A separate calculation of its harmonic spectrum, by frozen waves, found no imaginary mode at its own wavevectors.", "The remaining notes are on the crystal's structure and ground state.", "A non-collinear magnetic order, of which none was calculated, is likely to be lower.", "Without a U, the gap in r²SCAN of a compound with moments on an open d shell can be several times too narrow."]}, "run_times": {"this_property": ["Drawing of randomly displaced supercells: 2 s on 4 vCPUs (AMD EPYC).", "r²SCAN single point, 72 runs (spin-polarised): from 36 s (48 atoms, 16 k-points) to 4.2 min (80 atoms, 48 k-points) on 16 vCPUs, summing to 1.7 h.", "PBEsol+U single point, 8 runs (16 atoms, spin-polarised): from 11 s to 22 s (both of those: 24 k-points, light settings) on 4 vCPUs (AMD EPYC), summing to 2.2 min.", "PBEsol+U single point, 2 runs (16 atoms, spin-polarised): 17 s (160 k-points) and 24 s (144 k-points) on 16 vCPUs (AMD EPYC).", "PBEsol+U search for the lowest filling of the orbitals, 2 runs (16 atoms, spin-polarised, light settings): 21 s (15 k-points) and 21 s (12 k-points) on 4 vCPUs (AMD EPYC).", "PBEsol+U relaxation (16 atoms, 64 k-points, spin-polarised, 5 steps): 21 s on 16 vCPUs (AMD EPYC).", "PBEsol+U single point with band energies, 2 runs (16 atoms, 144 k-points, spin-polarised): 22 s (bands at 41 k-points) and 38 s (bands at 142 k-points) on 16 vCPUs (AMD EPYC).", "PBEsol+U DFPT permittivity and Born charges with their ground state (16 atoms, 144 k-points, 256-point k-mesh for the density and further k-points of its own for the field's response, spin-polarised): 2.0 min on 32 vCPUs (AMD EPYC).", "phono3py and FourPhonon, phonon Boltzmann transport with three-phonon scattering and randomly sampled four-phonon processes, after a fit of force constants to given forces (8 atoms, 1,210 three-phonon q-points): 3.2 min on 16 vCPUs (AMD EPYC).", "Together these used 30 vCPU-hours."]}}